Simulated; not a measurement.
{"material": "amorphous Ga₀.₉Ge₀.₁O₁.₅₅ on Si", "family": "amorphous insulators on silicon, germanium and other cubic channels", "design": {"channel": "Si", "host": "Ga", "guest": "Ge", "share": 0.1, "nitrogen": 0}, "what": "one cell of amorphous Ga₀.₉Ge₀.₁O₁.₅₅", "formula": "Ga44Ge5O76", "method": "Quenched from the melt with the learned potential PET-MAD, which also gave the vibrations, and relaxed with its cell in r²SCAN (our DFT code). The gap with vibrations is from one snapshot, so its difference from the gap at rest is noisy. A gap is at Γ. It passes over one filled level for every 20 anions, and up to as many empty ones that are spread over fewer than ten atoms. The optical permittivity is from r²SCAN in VASP.", "check_against_measurements": {"summary": "This method failed its check, against internal photoemission from one group on 12 channels and photoemission from seven groups on silicon. Between channels, a change in the insulator's conduction edge over the channel's valence edge was 0.68 eV off (root mean square), where 0.5 was allowed and predicting no change gives 0.70. A change of insulator was 0.69 eV off for electrons, against 0.64, and 0.87 for holes, against 0.92. Without silica, both were about twice as far off as predicting no change. Against internal photoemission, the conduction edges of insulators other than silica lay 0.5 eV too low on silicon, on average, and 0.5 eV too high on germanium. Barriers for holes were 0.7 eV too high on average, and Al₂O₃'s and HfO₂'s on silicon 0.9 to 2.3 eV too high. Nine of the alloy channels weren't compared, SiGe among them. The channel's gap, which the barrier for electrons subtracts, is unchecked, as are the density, the permittivity and the bonds.", "properties": {}}, "caveats": ["By our own rule, a cell is partly crystallised if its cations' strongest Bragg peak is over half a perfect crystal's. Glassy ones have 0.15 to 0.4 of it, and some lie between.", "The hybrid's gaps of these glasses can miss those of real films by about 2 eV either way. Silica's is 9.9 eV against a measured 8.9 (Afanas'ev and Stesmans, 2000)."], "quench_ps": 15.6, "partly_crystallised": false, "density_g_cm3": 4.94, "optical_permittivity_zz": 3.34, "gap_ev": {"r2scan": 2.783, "hse06": 3.967, "dielectric_dependent_pbe0": 5.213, "dielectric_dependent_pbe0_with_vibrations": 5.014}, "cations": {"Ga": {"anions_around": 4.545, "median_bond_angstrom": 1.887}, "Ge": {"anions_around": 4.2, "median_bond_angstrom": 1.771}}, "largest_force_left_ev_angstrom": 0.03, "structure_from_learned_potential": {"lattice_angstrom": [[11.625, 0.0, 0.0], [0.0, 11.625, 0.0], [0.0, 0.0, 11.625]], "sites_fractional": [["O", 0.3834, 0.606, 0.1174], ["O", 0.0139, 0.8191, 0.2369], ["O", 0.4155, 0.527, 0.3442], ["O", 0.6658, 0.864, 0.0627], ["Ga", 0.7263, 0.4213, 0.6833], ["O", 0.7755, 0.4662, 0.0638], ["Ga", 0.1765, 0.638, 0.4972], ["O", 0.8133, 0.2313, 0.4444], ["Ga", 0.2231, 0.2819, 0.0959], ["O", 0.2208, 0.4156, 0.7694], ["O", 0.9883, 0.117, 0.5938], ["O", 0.7322, 0.7466, 0.7095], ["Ga", 0.9727, 0.0229, 0.7265], ["O", 0.9174, 0.822, 0.0376], ["Ga", 0.1106, 0.0704, 0.4981], ["O", 0.7509, 0.6761, 0.4339], ["Ga", 0.9498, 0.2871, 0.8382], ["Ga", 0.2794, 0.4764, 0.9013], ["Ga", 0.1391, 0.7885, 0.829], ["Ga", 0.8175, 0.5057, 0.9075], ["Ga", 0.767, 0.7524, 0.0309], ["Ge", 0.9624, 0.4844, 0.6419], ["Ga", 0.8895, 0.3117, 0.3052], ["Ga", 0.6484, 0.2404, 0.4683], ["O", 0.2166, 0.9342, 0.2895], ["Ga", 0.7819, 0.1005, 0.2987], ["Ga", 0.9332, 0.2623, 0.5467], ["O", 0.7996, 0.6947, 0.181], ["Ga", 0.4949, 0.2784, 0.6596], ["O", 0.8022, 0.2954, 0.7754], ["O", 0.9906, 0.5837, 0.1066], ["Ga", 0.361, 0.0727, 0.5459], ["O", 0.4874, 0.0378, 0.9716], ["O", 0.8521, 0.2204, 0.9818], ["O", 0.2166, 0.028, 0.607], ["O", 0.2369, 0.3559, 0.521], ["Ga", 0.2562, 0.9892, 0.7624], ["Ga", 0.5149, 0.053, 0.8153], ["O", 0.1299, 0.7788, 0.4691], ["O", 0.6461, 0.2968, 0.6198], ["O", 0.4287, 0.4248, 0.6491], ["O", 0.1767, 0.5523, 0.3593], ["Ga", 0.1498, 0.3988, 0.396], ["Ga", 0.0955, 0.0715, 0.9464], ["O", 0.6054, 0.6358, 0.0017], ["O", 0.8668, 0.5483, 0.7367], ["O", 0.798, 0.9454, 0.2548], ["O", 0.9991, 0.3404, 0.678], ["O", 0.2448, 0.1407, 0.4292], ["O", 0.2576, 0.133, 0.1764], ["O", 0.0981, 0.9497, 0.8005], ["Ga", 0.4308, 0.7867, 0.8127], ["Ga", 0.6895, 0.3374, 0.1099], ["O", 0.5539, 0.8862, 0.8035], ["O", 0.4247, 0.9703, 0.4373], ["O", 0.5865, 0.8385, 0.3428], ["O", 0.0306, 0.71, 0.7557], ["O", 0.4388, 0.4499, 0.9155], ["O", 0.2191, 0.33, 0.2633], ["Ge", 0.2994, 0.204, 0.305], ["O", 0.4844, 0.2215, 0.8043], ["Ga", 0.715, 0.7642, 0.2924], ["Ga", 0.5841, 0.9603, 0.4448], ["Ge", 0.101, 0.8678, 0.3524], ["O", 0.4, 0.0345, 0.7074], ["Ga", 0.6734, 0.7302, 0.5643], ["O", 0.9731, 0.3527, 0.1628], ["O", 0.4742, 0.1847, 0.5378], ["Ga", 0.9196, 0.9294, 0.1556], ["O", 0.1989, 0.4317, 0.0342], ["O", 0.9988, 0.0368, 0.0699], ["O", 0.9283, 0.1534, 0.2564], ["O", 0.0773, 0.536, 0.5679], ["O", 0.6463, 0.5395, 0.5929], ["O", 0.4408, 0.2484, 0.3071], ["O", 0.6265, 0.2644, 0.9833], ["Ge", 0.2878, 0.7071, 0.0304], ["O", 0.1559, 0.7981, 0.9881], ["Ga", 0.3533, 0.0744, 0.0545], ["Ga", 0.853, 0.5456, 0.1813], ["Ga", 0.3659, 0.9013, 0.3008], ["Ga", 0.8777, 0.7262, 0.7727], ["O", 0.1978, 0.6866, 0.1558], ["O", 0.097, 0.2256, 0.0173], ["O", 0.8342, 0.4702, 0.3174], ["Ga", 0.5547, 0.5577, 0.8771], ["Ga", 0.047, 0.7363, 0.0979], ["O", 0.6755, 0.0705, 0.7977], ["Ga", 0.4956, 0.6822, 0.3705], ["O", 0.6597, 0.8995, 0.5697], ["O", 0.8619, 0.915, 0.7512], ["Ga", 0.5189, 0.897, 0.0447], ["O", 0.7399, 0.2525, 0.2291], ["O", 0.0148, 0.3212, 0.4173], ["O", 0.3587, 0.7431, 0.3258], ["Ga", 0.7343, 0.5078, 0.4426], ["Ga", 0.4969, 0.3957, 0.3068], ["O", 0.6019, 0.6355, 0.2632], ["Ga", 0.4836, 0.5747, 0.6168], ["O", 0.2513, 0.0444, 0.928], ["O", 0.2853, 0.8284, 0.7668], ["Ga", 0.4783, 0.2983, 0.9419], ["O", 0.0081, 0.1414, 0.8279], ["O", 0.8413, 0.4336, 0.5529], ["Ge", 0.2725, 0.445, 0.633], ["O", 0.5541, 0.4187, 0.1567], ["Ga", 0.9568, 0.1942, 0.1024], ["O", 0.2626, 0.6304, 0.9015], ["O", 0.6507, 0.0948, 0.3941], ["O", 0.8231, 0.6647, 0.9134], ["Ga", 0.2946, 0.6055, 0.2594], ["O", 0.5149, 0.7017, 0.5265], ["O", 0.0215, 0.9785, 0.413], ["Ga", 0.04, 0.443, 0.0507], ["Ga", 0.5402, 0.5771, 0.1299], ["O", 0.6762, 0.4693, 0.8315], ["O", 0.4196, 0.9537, 0.1595], ["O", 0.6215, 0.3892, 0.4055], ["Ga", 0.7309, 0.1959, 0.8798], ["O", 0.3644, 0.2417, 0.0298], ["O", 0.4831, 0.6432, 0.7647], ["O", 0.9642, 0.4295, 0.9112], ["O", 0.3019, 0.5904, 0.5886], ["O", 0.4079, 0.7946, 0.9769], ["Ga", 0.7011, 0.9131, 0.7293]]}, "structure_after_r2scan": {"lattice_angstrom": [[11.668, -0.176, 0.018], [-0.176, 11.595, 0.151], [0.018, 0.151, 11.551]], "sites_fractional": [["O", 0.3817, 0.6057, 0.1167], ["O", 0.0138, 0.816, 0.2379], ["O", 0.4151, 0.524, 0.3451], ["O", 0.6659, 0.8655, 0.0622], ["Ga", 0.7267, 0.4274, 0.6836], ["O", 0.7775, 0.465, 0.0619], ["Ga", 0.1807, 0.635, 0.4962], ["O", 0.8126, 0.2366, 0.4502], ["Ga", 0.2246, 0.2808, 0.0927], ["O", 0.2229, 0.4108, 0.775], ["O", 0.9886, 0.1122, 0.5919], ["O", 0.7297, 0.7436, 0.7107], ["Ga", 0.9726, 0.0224, 0.73], ["O", 0.9169, 0.8224, 0.0365], ["Ga", 0.1118, 0.0668, 0.4997], ["O", 0.7496, 0.6809, 0.4288], ["Ga", 0.9475, 0.2859, 0.8432], ["Ga", 0.2833, 0.4775, 0.903], ["Ga", 0.136, 0.7892, 0.8252], ["Ga", 0.8205, 0.5047, 0.9039], ["Ga", 0.7624, 0.7512, 0.0269], ["Ge", 0.9611, 0.4847, 0.6407], ["Ga", 0.8872, 0.3106, 0.3068], ["Ga", 0.6492, 0.2406, 0.4692], ["O", 0.2193, 0.9318, 0.2883], ["Ga", 0.7749, 0.095, 0.2949], ["Ga", 0.936, 0.2579, 0.5478], ["O", 0.7956, 0.6948, 0.1784], ["Ga", 0.4973, 0.2818, 0.6566], ["O", 0.7993, 0.304, 0.7841], ["O", 0.9915, 0.5832, 0.1066], ["Ga", 0.3626, 0.0732, 0.5454], ["O", 0.4877, 0.0395, 0.9693], ["O", 0.8541, 0.2132, 0.9828], ["O", 0.2168, 0.0306, 0.6109], ["O", 0.2346, 0.3496, 0.526], ["Ga", 0.2566, 0.9929, 0.7666], ["Ga", 0.5185, 0.0545, 0.8126], ["O", 0.1278, 0.773, 0.4699], ["O", 0.6491, 0.3004, 0.6202], ["O", 0.4269, 0.4231, 0.6494], ["O", 0.1775, 0.5473, 0.3608], ["Ga", 0.1549, 0.3914, 0.3952], ["Ga", 0.0945, 0.0725, 0.9479], ["O", 0.6076, 0.6423, 0.9993], ["O", 0.867, 0.546, 0.7372], ["O", 0.7953, 0.9366, 0.2567], ["O", 0.9925, 0.3387, 0.6773], ["O", 0.2473, 0.1378, 0.4286], ["O", 0.2582, 0.1311, 0.1743], ["O", 0.0962, 0.951, 0.8037], ["Ga", 0.4262, 0.7863, 0.8113], ["Ga", 0.6852, 0.3397, 0.1134], ["O", 0.552, 0.8869, 0.802], ["O", 0.4231, 0.9688, 0.4403], ["O", 0.5825, 0.8423, 0.3394], ["O", 0.0266, 0.7157, 0.7483], ["O", 0.4417, 0.4535, 0.9171], ["O", 0.2226, 0.3269, 0.2626], ["Ge", 0.3016, 0.201, 0.3015], ["O", 0.4902, 0.2233, 0.8034], ["Ga", 0.7141, 0.7741, 0.2867], ["Ga", 0.5812, 0.9566, 0.4468], ["Ge", 0.1021, 0.8651, 0.3526], ["O", 0.4015, 0.0374, 0.7076], ["Ga", 0.6748, 0.7261, 0.5635], ["O", 0.9757, 0.3469, 0.1647], ["O", 0.4783, 0.1878, 0.5347], ["Ga", 0.9186, 0.9237, 0.1571], ["O", 0.1997, 0.4333, 0.0371], ["O", 0.0008, 0.0361, 0.0762], ["O", 0.9215, 0.1486, 0.2605], ["O", 0.0877, 0.5337, 0.5821], ["O", 0.6444, 0.5432, 0.5917], ["O", 0.4431, 0.2469, 0.3026], ["O", 0.6255, 0.2626, 0.9882], ["Ge", 0.2855, 0.7066, 0.0295], ["O", 0.1547, 0.7941, 0.9842], ["Ga", 0.3548, 0.075, 0.0533], ["Ga", 0.8509, 0.5492, 0.1783], ["Ga", 0.3671, 0.899, 0.3026], ["Ga", 0.876, 0.7329, 0.7719], ["O", 0.1978, 0.6868, 0.1573], ["O", 0.0973, 0.2255, 0.0158], ["O", 0.834, 0.4696, 0.3145], ["Ga", 0.5589, 0.564, 0.874], ["Ga", 0.0466, 0.7372, 0.0977], ["O", 0.6787, 0.0715, 0.797], ["Ga", 0.4958, 0.6836, 0.3691], ["O", 0.6621, 0.8978, 0.5689], ["O", 0.8591, 0.9131, 0.7552], ["Ga", 0.5194, 0.8992, 0.0449], ["O", 0.738, 0.2501, 0.2297], ["O", 0.0156, 0.3194, 0.4166], ["O", 0.3565, 0.7401, 0.3299], ["Ga", 0.7358, 0.5119, 0.4387], ["Ga", 0.4968, 0.3966, 0.3083], ["O", 0.598, 0.6431, 0.2585], ["Ga", 0.4805, 0.5757, 0.6162], ["O", 0.2498, 0.0458, 0.9291], ["O", 0.283, 0.8318, 0.7659], ["Ga", 0.4819, 0.3016, 0.9384], ["O", 0.007, 0.142, 0.8279], ["O", 0.8412, 0.4456, 0.5493], ["Ge", 0.2702, 0.4414, 0.6355], ["O", 0.5545, 0.4225, 0.1568], ["Ga", 0.9574, 0.1916, 0.1054], ["O", 0.265, 0.6312, 0.8994], ["O", 0.6509, 0.0934, 0.396], ["O", 0.8255, 0.6649, 0.9132], ["Ga", 0.295, 0.6034, 0.2597], ["O", 0.5159, 0.704, 0.5246], ["O", 0.0247, 0.9735, 0.4137], ["Ga", 0.041, 0.4437, 0.0524], ["Ga", 0.5376, 0.5806, 0.1276], ["O", 0.6741, 0.4726, 0.832], ["O", 0.4214, 0.9548, 0.1598], ["O", 0.6228, 0.3905, 0.4039], ["Ga", 0.7284, 0.1961, 0.8848], ["O", 0.364, 0.2428, 0.0244], ["O", 0.4815, 0.6464, 0.7627], ["O", 0.9666, 0.4298, 0.9123], ["O", 0.3055, 0.5876, 0.5873], ["O", 0.4062, 0.7976, 0.9767], ["Ga", 0.6988, 0.9107, 0.729]]}, "run_times": ["r²SCAN and HSE06 on the channel's crystal in our DFT code (8 atoms): 26 s on 16 vCPUs (Intel Xeon).", "melt, quench and vibrations of the glass with PET-MAD, 6 runs (125 atoms): 2,273 to 2,785 s each on 4 vCPUs (AMD EPYC).", "r²SCAN relaxation of the glass in our DFT code, 6 runs (125 atoms): 166 to 715 s each on 16 vCPUs (AMD EPYC, Intel Xeon).", "levels of the glass in our DFT code, once with HSE06 and twice with dielectric-dependent PBE0, 6 runs (125 atoms): 466 to 1,133 s each on 16 vCPUs (AMD EPYC, Intel Xeon).", "melt and quench of the insulator on the channel with PET-MAD, 10 runs (239 atoms): 616 to 1,531 s each on 16 vCPUs (AMD EPYC, Intel Xeon).", "r²SCAN relaxation of the stack in our DFT code, 10 runs (239 atoms): 139 to 289 s each on 16 vCPUs (AMD EPYC, Intel Xeon)."]}